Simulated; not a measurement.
{"formula": "Ni2RuIr2", "space_group": "Immm", "property": "optical response and colour of a metal", "method": {"name": "r²SCAN", "program": "dft", "known_error": "In our tests on 21 metals, its reflectance near 633 nm missed the measured one by 4 percentage points in the median, but by 19 to 28 in copper, TiN and AuAl₂, and in an earlier test by 38 in VN."}, "notes": ["The spectrum is that of independent particles, without local fields or spin–orbit coupling. The free electrons' damping isn't calculated, but taken as 0.1 eV. The transitions between bands are smeared by 0.1 eV, and their lifetimes, which would smooth peaks and dips, are left out.", "A reflectance is a flat surface's at normal incidence, and the colour is that of its mirror reflection in daylight. They and ε are means over polarisations. The film is free-standing and has that mean ε, and the sunlight is AM1.5G. The sphere is far smaller than the wavelength, and a value for a range is a mean over photon energy.", "These are the figures of the magnetic order that is given, and can change much with that order. The plasma energy and colour can be far off if the moments are false.", "The lowest plasmon is taken as the first energy at which ε₁ rises through zero with an ε₂ under 2, or under 5 if that zero is sharp.", "The remaining notes are on the crystal's structure and ground state.", "r²SCAN can give a metal moments that are too large, or that the real one lacks, and can choose the wrong order."], "values": {"unscreened_plasma_energy_of_free_electrons_eV": 5.99, "least_unscreened_plasma_energy_over_polarisations_eV": 5.25, "polarisation_of_plasmon_and_onset": "along a", "lowest_plasmon_eV": null, "interband_onset_eV": null, "reflectance_percent": {"450 nm": 73, "550 nm": 76, "633 nm": 77, "650 nm": 77}, "permittivity_at_633_nm": {"ε1": -28, "ε2": 39}, "interband_ε2": {"0.5 eV": 169, "0.75 eV": 104, "1 eV": 81, "1.25 eV": 73, "1.5 eV": 62, "2 eV": 37, "3 eV": 19, "5 eV": 5.7}, "plasmonic_quality_−ε1/ε2_at_633_nm": 0.72, "colour_CIELAB": {"L*": 90, "a*": 0, "b*": 2, "C*": 2}, "sunlight_absorbed_by_an_opaque_piece_percent": 23, "daylight_through_a_10_nm_film_percent": 10, "width_of_hyperbolic_range_eV": 0.0, "absorption_of_a_small_sphere_in_water_um2_per_um3": {"400 to 700 nm": 7.3, "700 to 1350 nm": 1.9}, "mean_interband_ε2_from_800_to_2500_nm": 91}, "structure": {"cell": {"a": 2.664, "b": 3.703, "c": 12.927}, "sites": [["Ni", "4i", 0, 0, 0.2028], ["Ru", "2a", 0, 0, 0], ["Ir", "4i", 0, 0, 0.3955]], "relaxed_in": "r²SCAN", "starting_structure": "a calculated one from the Alexandria database"}, "ground_state": {"method": "r²SCAN", "program": "dft", "energy_above_hull_meV_per_atom": 59, "magnetic_order": "ferromagnetic"}, "notes_on_the_results": {"notes": ["The free electrons' plasma energy is 5.99 eV (6.6 along a, 5.3 along b and 6.0 along c). The plasmon is given for light polarised along a, where the crystal conducts best. That polarisation's ε₁ first rises through zero at 10.61 eV, but with an ε₂ of 2.6 that is too damped to count as a plasmon. With such a loss a zero counts only if its width is under a fifth of its energy, and this one's width is 8.53 eV. That polarisation has no plasmon up to 24 eV.", "For light polarised along a, the ε₂ of the transitions between bands is already over 1 at 0.3 eV, the lowest energy that is looked at, so no onset is given.", "The absorption of a small sphere of it in water has no strong, clear peak between 0.5 and 5 eV, but rises to 79 μm² per μm³ by 5 eV. The sphere's plasmon needs ε₁ near −3.5 and a small ε₂."]}, "run_times": {"this_property": ["r²SCAN single point with independent-particle optics (5 atoms, 1,600 k-points, 92 bands, k·p interpolation between the k-points, spin-polarised): 2.7 min on 4 vCPUs (AMD EPYC)."]}}